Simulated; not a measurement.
{"formula": "PdAu3", "space_group": "Pmmn", "property": "electric field gradients and quadrupole couplings", "method": {"name": "r²SCAN", "program": "dft", "known_error": "These runs use's own PAW data, which differ from the ground state's."}, "notes": ["The gradients are for atoms at rest. Vzz is the tensor's principal value of largest size. A coupling is the size of eQVzz/h, for the isotope's tabulated quadrupole moment Q (Stone, IAEA, INDC(NDS)-0833, 2021). A site's number counts its element's sites in the structure's order.", "Spin–orbit coupling is left out, which can move the gradients at and beside Au. In our tests it moved some heavy elements' by next to nothing, and Bi's in Bi₂Se₃ by over half."], "caution": "Some of these results are doubtful; see the notes after them.", "values": {"sites": {"Pd": {"Vzz_1e21_V_per_m2": null}, "Au1": {"Vzz_1e21_V_per_m2": 1.55, "asymmetry": 0.81, "Vzz_axis": "along a", "isotope": "197Au", "quadrupole_coupling_size_MHz": 20.5, "highest_NQR_line_MHz": 11.3}, "Au2": {"Vzz_1e21_V_per_m2": -2.09, "asymmetry": 0.18, "Vzz_axis": "towards a neighbouring Au", "isotope": "197Au", "quadrupole_coupling_size_MHz": 27.6, "highest_NQR_line_MHz": 13.9}}}, "structure": {"origin_choice": 2, "cell": {"a": 4.781, "b": 5.727, "c": 4.926}, "sites": [["Pd", "2a", 0.25, 0.25, 0.1693], ["Au", "2b", 0.25, 0.75, 0.1648], ["Au", "4e", 0.25, 0.5003, 0.6696]], "relaxed_in": "r²SCAN", "starting_structure": "a calculated one from the Open Quantum Materials Database"}, "ground_state": {"method": "r²SCAN", "program": "dft", "energy_above_hull_meV_per_atom": 13, "magnetic_order": "none"}, "notes_on_the_results": {"notes": ["In 10²¹ V/m², Vzz comes out as +0.14 (asymmetry 0.87) at Pd. That isn't given as a value, since it changes much with the k-points.", "At Au1, a coarser mesh of k-points changes the gradient by 8%.", "By Löwdin's projections in the DFT code, Au1's d orbitals hold 9.77 electrons, and dxy + dx²−y² − (dxz + dyz)/2 − dz² is −0.01, with z along the axis of Vzz; Au2's d orbitals hold 9.76 electrons, and dxy + dx²−y² − (dxz + dyz)/2 − dz² is +0.01, with z along the axis of Vzz. These counts move charge from anions to cations, so they compare only between sites with like neighbours, and to about 0.03 electron. A positive imbalance makes Vzz more positive, but uneven p orbitals, which aren't counted, often outweigh it.", "The gradient at Au1 and Au2 is less sure than the known error says. Those of linear gold(I) were 11 to 38% too small, and those of square-planar gold(III) up to 1.9 mm/s off, most of all where the measured one is near zero.", "Where the asymmetry is near 1, Vzz's sign and axis say little.", "The remaining notes are on the crystal's structure and ground state.", "The crystal lies 13 meV per atom above another structure of this formula, one built by analogy with a form of PdCu₃, in space group P4/mmm."]}, "run_times": {"this_property": ["r²SCAN single point with electric field gradients (8 atoms, 2,880 k-points): 77 s on 4 vCPUs (Intel Xeon).", "r²SCAN single point with electric field gradients on a coarser k-mesh as a check (8 atoms, 1,386 k-points): 95 s on 4 vCPUs (Intel Xeon).", "r²SCAN single point (8 atoms, 672 k-points): 75 s on 4 vCPUs (Intel Xeon).", "Together these used 16 vCPU-minutes."]}}